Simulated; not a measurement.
{"formula": "Ag3Bi3SnSe8", "space_group": "R-3m", "property": "Seebeck coefficient against doping and temperature", "of": {"carriers": "holes"}, "method": {"name": "Boltzmann equation at a constant relaxation time, on HSE06's bands with spin–orbit coupling, as our own script fitted them to its levels and r²SCAN's", "program": "The DFT code and BoltzTraP2 26.3.1", "known_error": "In our tests on five undoped semimetals at 300 K, it had the wrong sign in two, and missed the measured coefficients by 8 to 79 μV/K, while it gave another, Fe₂VAl, a false gap of about 1 eV. In later tests with the DFT code on ScAs and WSi₂, whose bands overlap by over 1 eV, it had the right signs, and missed their small coefficients by up to 7 μV/K. In our tests on 16 doped crystals with gaps under 1 eV in r²SCAN, it missed 66 measured coefficients by 20 μV/K in the median, and nine in ten by under 70."}, "notes": ["BoltzTraP2 interpolated the bands from 524 k-points that symmetry leaves distinct, and misses further points near the edges by about 2 meV.", "Each mass is that of one parabolic band with as many holes and the same conductivity or Seebeck coefficient. Those are of the holes alone, and count the undoped crystal's own among them.", "The values without an axis are for grains of all orientations side by side.", "While one sign of carrier conducts, the coefficient depends on how the relaxation time changes with energy, and not on its length. The second set of values has scattering in proportion to the density of states, which in doped crystals missed measurements by more, nearly always falling short, and sometimes had the wrong sign.", "Doping only moves the Fermi level in the static crystal's bands, which is crude at 10²¹ per cm³. Phonon drag and polarons are left out, and whether the crystal can be so doped or so heated isn't calculated.", "The remaining notes are on the crystal's structure and ground state.", "r²SCAN+rVV10 puts Cu's and Ag's filled d levels too high, so such a compound's gap is typically 0.6 to 1.1 eV too narrow, and can close."], "caution": "Some of these results are doubtful; see the notes after them.", "values": {"net_doping_per_cm3": [1e+18, 1e+19, 1e+20, 1e+21], "seebeck_coefficient_microvolt_per_K": {"300 K": [500, 306, 139, 63], "600 K": [335, 414, 236, 106], "900 K": [103, 270, 294, 135]}, "seebeck_coefficient_with_scattering_by_density_of_states_microvolt_per_K": {"300 K": [433, 239, 74, 43], "600 K": [111, 322, 151, 70], "900 K": [-54, 101, 208, 95]}, "seebeck_coefficient_by_axis_microvolt_per_K": {"a": {"300 K": [497, 303, 136, 64], "600 K": [294, 409, 232, 108], "900 K": [63, 242, 292, 136]}, "c": {"300 K": [510, 315, 147, 60], "600 K": [476, 428, 244, 102], "900 K": [252, 359, 300, 131]}}, "conductivity_over_relaxation_time_1e18_per_ohm_m_s": {"300 K": [0.094, 0.93, 8.8, 55], "600 K": [0.14, 0.79, 7.4, 58], "900 K": [0.97, 1.2, 6.7, 58]}, "conductivity_over_relaxation_time_by_axis_1e18_per_ohm_m_s": {"a": {"300 K": [0.11, 1.1, 9.8, 57], "600 K": [0.16, 0.87, 8.1, 62], "900 K": [1.1, 1.4, 7.3, 62]}, "c": {"300 K": [0.068, 0.68, 6.7, 49], "600 K": [0.098, 0.62, 6.0, 50], "900 K": [0.62, 0.88, 5.5, 48]}}, "undoped_seebeck_coefficient_microvolt_per_K": {"300 K": 169, "600 K": 83, "900 K": 79}, "undoped_seebeck_coefficient_with_scattering_by_density_of_states_microvolt_per_K": {"300 K": -192, "600 K": -131, "900 K": -71}, "undoped_seebeck_coefficient_by_axis_microvolt_per_K": {"a": {"300 K": 79, "600 K": 26, "900 K": 38}, "c": {"300 K": 606, "600 K": 326, "900 K": 232}}, "undoped_conductivity_over_relaxation_time_1e18_per_ohm_m_s": {"300 K": 0.00051, "600 K": 0.12, "900 K": 0.96}, "undoped_conductivity_over_relaxation_time_by_axis_1e18_per_ohm_m_s": {"a": {"300 K": 0.00063, "600 K": 0.14, "900 K": 1.1}, "c": {"300 K": 0.00026, "600 K": 0.066, "900 K": 0.6}}, "undoped_carriers_of_each_sign_per_cm3": {"300 K": 3000000000000000.0, "600 K": 8e+17, "900 K": 7.8e+18}, "fermi_level_below_the_valence_band_top_eV": {"300 K": [-0.08, -0.02, 0.06, 0.22], "600 K": [-0.22, -0.11, 0.02, 0.21], "900 K": [-0.25, -0.21, -0.05, 0.19]}, "conductivity_mass_in_electron_masses": {"300 K": [0.3, 0.3, 0.32, 0.52], "600 K": [0.36, 0.36, 0.38, 0.48], "900 K": [0.42, 0.42, 0.43, 0.49]}, "seebeck_mass_in_electron_masses": {"300 K": [1.1, 1.1, 1.2, 2.2], "600 K": [1.3, 1.3, 1.4, 1.9], "900 K": [1.5, 1.5, 1.6, 1.7]}, "highest_power_factor_over_relaxation_time_1e10_W_per_m_K2_s": {"300 K": 22, "600 K": 66, "900 K": 100}, "doping_at_that_power_factor_per_cm3": {"300 K": 1e+21, "600 K": 1e+21, "900 K": 9e+20}, "seebeck_coefficient_at_that_power_factor_microvolt_per_K": {"300 K": 63, "600 K": 106, "900 K": 142}, "with_a_coefficient_of_at_least_100_microvolt_per_K": {"highest_power_factor_over_relaxation_time_1e10_W_per_m_K2_s": {"300 K": 17}, "doping_at_that_power_factor_per_cm3": {"300 K": 2e+20}, "seebeck_coefficient_at_that_power_factor_microvolt_per_K": {"300 K": 116}}, "gap_of_these_bands_eV": 0.45}, "structure": {"cell": {"a": 8.208, "c": 19.684}, "sites": [["Ag", "9d", 0.5, 0, 0.5], ["Bi", "9e", 0.5, 0, 0], ["Sn", "3a", 0, 0, 0], ["Se", "6c", 0, 0, 0.2458], ["Se", "18h", 0.1549, 0.8451, 0.0832]], "relaxed_in": "r²SCAN+rVV10", "starting_structure": "a calculated one from the Alexandria database"}, "ground_state": {"method": "r²SCAN+rVV10", "program": "dft", "energy_above_hull_meV_per_atom": 5, "magnetic_order": "none"}, "notes_on_the_results": {"notes": ["The bands are r²SCAN's, corrected by a fit to HSE06's own levels at 46 k-points. Near the edges the fit misses a point that is left out of it by about 6 meV, on average.", "The bands have a gap of 0.45 eV, against a gap of 0.08 eV in r²SCAN with spin–orbit coupling. HSE06 was made self-consistent on a thin k-mesh, which can widen a narrow gap by about 0.05 eV.", "Within 0.3 eV of their top, the valence bands have maxima at the zone-boundary point k = (0, 0.5, 1) (3 valleys) and at a point near k = (0.02, 0.32, 1.15) (6 valleys, 0.12 eV lower). Here k is in the reciprocal axes of the conventional cell. Valleys with a barrier of under 15 meV between them count as one.", "If the real crystal has a gap, even HSE06 may leave it too narrow or closed, since the structure was relaxed without one, which can move the bonds that set it.", "The undoped crystal's own electrons and holes change the coefficient by 10 μV/K or more up to 10¹⁸ per cm³ at 600 K and up to 10¹⁹ at 900 K, and the second set's often at heavier doping and lower temperature too. Those values hang on the gap, and on giving electrons and holes the same relaxation time.", "The undoped values hang on the gap, and the coefficient above all on the assumption that electrons and holes have the same relaxation time. At 300, 600 and 900 K the two sets disagree even in its sign, so the bands alone don't settle it. At 300 K they hold only for a perfect crystal, since a real one's defects can outnumber so few carriers.", "The highest power factor is sought among the dopings of 10¹⁷ to 10²¹ per cm³ that give the coefficient the carriers' own sign, and leave the Fermi level within 0.5 eV of the gap. At 300 and 600 K it is still rising at one of those limits. At 300 K its coefficient is under 100 μV/K in size, so the carriers' own conduction of heat would leave a poor thermoelectric."]}, "run_times": {"this_property": ["r²SCAN single point, 2 runs (15 atoms): 24 s (3×3×3 k-mesh) and 37 s (5×5×5 k-mesh) on 4 vCPUs (Intel Xeon).", "r²SCAN single point with band energies (15 atoms, 4×4×4 k-mesh, bands at 61 k-points): 20 s on 16 vCPUs (Intel Xeon).", "r²SCAN single point with band energies, 2 runs (15 atoms, 4×4×4 k-mesh): 28 s (bands at 19 k-points) and 28 s (bands at 15 k-points) on 4 vCPUs (Intel Xeon).", "r²SCAN+SOC single point with band energies, 13 runs (15 atoms, 4×4×4 k-mesh): from 22 s (bands at 4 k-points) to 1.7 min (bands at 61 k-points) on 16 vCPUs (Intel Xeon), summing to 14 min.", "Gaussian-process model of a hybrid's correction to the bands, 4 runs: 3 to 7 s each on 4 vCPUs (Intel Xeon), summing to 17 s.", "HSE06+SOC single point with band energies, 6 runs (15 atoms, 2×2×2 k-mesh, light settings): from 1.8 min (bands at 6 k-points) to 4.3 min (bands at 9 k-points) on 32 vCPUs (Intel Xeon), summing to 17 min.", "BoltzTraP2, band interpolation and Boltzmann transport (15 atoms, 10 bands, 524 irreducible k-points): 22 s on 4 vCPUs (Intel Xeon).", "BoltzTraP2, band interpolation and search for valleys (15 atoms, 10 bands, 524 irreducible k-points): 8 s on 4 vCPUs (Intel Xeon).", "Together these used 13 vCPU-hours."]}}